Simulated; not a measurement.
{"formula": "Ba2BiVO6", "space_group": "Cmc2_1", "property": "electric field gradients and quadrupole couplings", "method": {"name": "r²SCAN", "program": "dft", "known_error": "In our tests on 74 crystals, 83 quadrupole couplings of various elements lay typically 10% from the measured ones, and within 25% four times in five, though small ones can be far off."}, "notes": ["The gradients are for atoms at rest. Vzz is the tensor's principal value of largest size. A coupling is the size of eQVzz/h, for the isotope's tabulated quadrupole moment Q (Stone, IAEA, INDC(NDS)-0833, 2021, and for Bi arXiv:2503.19488). A site's number counts its element's sites in the structure's order. The gradients are calculated with harder PAW data than usual, which can change the gradients at elements other than Bi by about a tenth.", "Spin–orbit coupling is left out, which can move the gradients at and beside Bi. In our tests it moved some heavy elements' by next to nothing, and Bi's in Bi₂Se₃ by over half.", "The remaining notes are on the crystal's structure and ground state.", "With spin–orbit coupling a gap in r²SCAN is usually too narrow, so it needn't be nearer the real one than the gap without."], "caution": "Some of these results are doubtful; see the notes after them.", "values": {"sites": {"Ba": {"Vzz_1e21_V_per_m2": -10.4, "asymmetry": 0.49, "isotope": "137Ba", "quadrupole_coupling_size_MHz": 59.2, "highest_NQR_line_MHz": 30.8}, "Bi": {"Vzz_1e21_V_per_m2": -31.0, "asymmetry": 0.51, "Vzz_axis": "at 57° to its shortest bond (to O)", "isotope": "209Bi", "quadrupole_coupling_size_MHz": 316, "highest_NQR_line_MHz": 51.5}, "V": {"Vzz_1e21_V_per_m2": -2.73, "asymmetry": 0.64, "isotope": "51V", "quadrupole_coupling_size_MHz": 3.43, "highest_NQR_line_MHz": 0.704}, "O1": {"Vzz_1e21_V_per_m2": 0.82, "asymmetry": 0.8, "isotope": "17O", "quadrupole_coupling_size_MHz": 0.51, "highest_NQR_line_MHz": 0.14}, "O2": {"Vzz_1e21_V_per_m2": 1.29, "asymmetry": 0.48, "isotope": "17O", "quadrupole_coupling_size_MHz": 0.798, "highest_NQR_line_MHz": 0.23}, "O3": {"Vzz_1e21_V_per_m2": 5.99, "asymmetry": 0.75, "isotope": "17O", "quadrupole_coupling_size_MHz": 3.71, "highest_NQR_line_MHz": 1.02}, "O4": {"Vzz_1e21_V_per_m2": 1.4, "asymmetry": 0.9, "isotope": "17O", "quadrupole_coupling_size_MHz": 0.864, "highest_NQR_line_MHz": 0.232}}}, "structure": {"cell": {"a": 10.048, "b": 12.805, "c": 5.86}, "sites": [["Ba", "8b", 0.1977, 0.1117, 0], ["Bi", "4a", 0, 0.4232, 0.0227], ["V", "4a", 0, 0.1873, 0.4526], ["O", "4a", 0, 0.062, 0.3463], ["O", "4a", 0, 0.1909, 0.7442], ["O", "8b", 0.1338, 0.4943, 0.7621], ["O", "8b", 0.139, 0.2454, 0.3405]], "relaxed_in": "r²SCAN", "starting_structure": "a calculated one from the Open Quantum Materials Database"}, "ground_state": {"method": "r²SCAN", "program": "dft", "energy_above_hull_meV_per_atom": 44, "magnetic_order": "none"}, "notes_on_the_results": {"notes": ["By Löwdin's projections, Bi's p orbital along the axis of Vzz holds 0.70 electrons, and the two across it 0.52 each on average. These counts move charge from anions to cations, so they compare only between sites with like neighbours, and to about 0.03 electron. In our tests an imbalance of under 0.2 electron followed the gradient poorly.", "Where the asymmetry is near 1, Vzz's sign and axis say little.", "The remaining notes are on the crystal's structure and ground state.", "Without spin–orbit coupling, a wide gap in r²SCAN of an oxide of Bi is typically within about 10% of the measured edge of absorption."]}, "run_times": {"this_property": ["r²SCAN single point with electric field gradients (20 atoms, 120 k-points, 800 eV cutoff): 2.1 min on 4 vCPUs (AMD EPYC).", "r²SCAN single point (20 atoms, 120 k-points): 43 s on 4 vCPUs (AMD EPYC).", "Together these used 11 vCPU-minutes."]}}